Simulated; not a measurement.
{"series": "Loss of C2H4 from MMe3(C2H4) as a neutral molecule, in the gas", "what_changes": "the central atom, M", "about": "These values are gathered from the members' own records, and the series may have further members that aren't given here. A pair of members is compared in the methods that have both. The methods disagree on it if two put it in opposite orders, each by more than any stated margin, and it's otherwise too close to tell if one is within that margin. Signs are counted likewise. A percentage is null where the mean size is within the margin. Agreement between methods doesn't show that they're right.", "quantities": [{"quantity": "the reaction's enthalpy at 298 K, in kJ/mol", "methods_and_checks": ["Single points, in Gaussian bases, on PBE0-D3(BJ) structures, with shared vibrational and spin–orbit terms. CCSD(T) is in a triple-zeta basis, with MP2's correction to quadruple zeta. A member may never have been made. The check that follows covers only the members that are marked as within it. On 25 measured binding enthalpies of neutral ligands (mostly CO on transition metals, and amines and ethers on group 13), ωB97M-V is off by a mean of 13 kJ/mol (12%), and misses the marks that were set beforehand."], "members": [{"member": "AuMe3(C2H4)", "note": "It's within the check.", "ωB97M-V": 79.9, "PBE0-D3(BJ)": 80.6, "r²SCAN-D4": 81.6, "ωB97M(2)": 86.3, "CCSD(T)": 74.8}, {"member": "BMe3(C2H4)", "note": "It's within the check. In the lowest form found, C2H4 is only loosely held, over 1.3 times the sum of the covalent radii from the centre.", "ωB97M-V": 4.3, "PBE0-D3(BJ)": 4.4, "r²SCAN-D4": 4.4, "ωB97M(2)": 3.2, "CCSD(T)": 4.5}, {"member": "AlMe3(C2H4)", "note": "It's within the check. In the lowest form found, C2H4 is only loosely held, over 1.3 times the sum of the covalent radii from the centre.", "ωB97M-V": 32.4, "PBE0-D3(BJ)": 34.6, "r²SCAN-D4": 34.7, "ωB97M(2)": 29.6, "CCSD(T)": 29.2}, {"member": "GaMe3(C2H4)", "note": "It's within the check. In the lowest form found, C2H4 is only loosely held, over 1.3 times the sum of the covalent radii from the centre.", "ωB97M-V": 23.2, "PBE0-D3(BJ)": 23.5, "r²SCAN-D4": 25.2, "ωB97M(2)": 22.5, "CCSD(T)": 22.5}, {"member": "InMe3(C2H4)", "note": "It's within the check. In the lowest form found, C2H4 is only loosely held, over 1.3 times the sum of the covalent radii from the centre.", "ωB97M-V": 27.2, "PBE0-D3(BJ)": 26.6, "r²SCAN-D4": 28.8, "ωB97M(2)": 26.6, "CCSD(T)": 26.6}], "agreement": {"margin": 4.0, "all methods": {"on_each_member's_sign": {"agree": 4, "disagree": 0, "too_close_to_tell": 1}, "on_each_pair's_order": {"agree": 8, "disagree": 0, "too_close_to_tell": 2}}, "PBE0-D3(BJ) against ωB97M-V": {"on_each_member's_sign": {"agree": 5, "disagree": 0}, "on_each_pair's_order": {"agree": 9, "disagree": 0, "too_close_to_tell": 1}, "mean_difference": 0.54, "mean_absolute_difference_as_percent_of_the_mean_size": 2.3, "mean_absolute_difference_in_changes_between_members_as_percent_of_their_mean_size": 3.9}, "r²SCAN-D4 against ωB97M-V": {"on_each_member's_sign": {"agree": 5, "disagree": 0}, "on_each_pair's_order": {"agree": 9, "disagree": 0, "too_close_to_tell": 1}, "mean_difference": 1.54, "mean_absolute_difference_as_percent_of_the_mean_size": 4.6, "mean_absolute_difference_in_changes_between_members_as_percent_of_their_mean_size": 3.0}, "ωB97M(2) against ωB97M-V": {"on_each_member's_sign": {"agree": 4, "disagree": 0, "too_close_to_tell": 1}, "on_each_pair's_order": {"agree": 8, "disagree": 0, "too_close_to_tell": 2}, "mean_difference": 0.24, "mean_absolute_difference_as_percent_of_the_mean_size": 6.9, "mean_absolute_difference_in_changes_between_members_as_percent_of_their_mean_size": 11.8}, "CCSD(T) against ωB97M-V": {"on_each_member's_sign": {"agree": 5, "disagree": 0}, "on_each_pair's_order": {"agree": 8, "disagree": 0, "too_close_to_tell": 2}, "mean_difference": -1.88, "mean_absolute_difference_as_percent_of_the_mean_size": 5.9, "mean_absolute_difference_in_changes_between_members_as_percent_of_their_mean_size": 8.2}}}]}